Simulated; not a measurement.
{"formula": "MoNi2Pd", "space_group": "Pmmm", "property": "orbital make-up of the electronic states", "method": {"name": "r²SCAN, with Löwdin's projections of the states", "program": "our DFT code", "known_error": "In our tests on 61 crystals, our DFT code and VASP agreed within 0.05 eV on a centre and 1 point on a share nine times in ten, but another choice of orbitals often changes a share by 10 to 60% of itself, and typically moves a centre by 0.1 eV, or by 0.3 for an early metal's d and 0.7 for a metal's p."}, "notes": ["Our DFT code projects the states on free atoms' orbitals, made orthogonal by Löwdin's method, and our own script averages over energy, so counts and shares are approximate.", "A shell's centre is the mean energy of the middle 80% of its filled states, over all its element's atoms, and its marks are the means around their 10% and 90% points. Its count includes its share of the bonds, so a formally empty shell has one too.", "Energies are from the Fermi level, and states are counted down to −12 eV, or −17 for Mo 4d. A shell may have gaps between its marks, so its centre is a mean and needn't be a level. Weight in a distant band can pull a mark far out, and the centre too.", "Densities of states are of both spins, and are converged to about 5%, except beside narrow peaks and in dips. Those at the Fermi level are averaged over about 0.1 eV, so beside a steep edge they take in its tail.", "The rest of the states lies in shells that aren't named, such as most elements' outer s, or in no orbital, as between the atoms. Most metals' empty p shells aren't projected on, so their neighbours' counts and shares take in part of that weight."], "structure": {"cell": {"a": 2.669, "b": 3.61, "c": 5.307}, "sites": [["Mo", "1a", 0, 0, 0], ["Ni", "2t", 0.5, 0.5, 0.2404], ["Pd", "1c", 0, 0, 0.5]], "relaxed_in": "r²SCAN", "starting_structure": "a calculated one from the Alexandria database"}, "values": {"filled_shells": {"Mo 4d": {"electrons_per_atom": 5.3, "centre_eV": -3.18, "lower_mark_eV": -5.4, "upper_mark_eV": -0.6}, "Ni 3d": {"electrons_per_atom": 8.8, "centre_eV": -2.05, "lower_mark_eV": -4.0, "upper_mark_eV": -0.7}, "Pd 4d": {"electrons_per_atom": 9.3, "centre_eV": -3.62, "lower_mark_eV": -5.4, "upper_mark_eV": -1.1}}, "states_at_the_fermi_level_per_eV_per_atom": 0.84, "mean_states_per_eV_per_atom_in_ranges_from_the_fermi_level": {"−1.5 to 0 eV": 1.42, "−0.3 to 0 eV": 0.81, "0 to 0.3 eV": 1.0, "0 to 1.5 eV": 0.8}, "shares_at_the_fermi_level_percent": {"Ni 3d": 43, "Mo 4d": 38, "Pd 4d": 10, "the rest": 9}, "states_at_the_fermi_level_per_eV_per_atom_of_its_element": {"Mo 4d": 1.29, "Ni 3d": 0.72, "Pd 4d": 0.34}}, "ground_state": {"method": "r²SCAN", "program": "our DFT code", "energy_above_hull_meV_per_atom": 89, "magnetic_order": "none"}, "notes_on_the_results": {"notes": ["Within 1.5 eV of the Fermi level the density of states, per eV and atom and averaged over about 0.1 eV, is highest (2.34) at the lower end of that range. Within 1.5 eV of the Fermi level it is lowest (0.67) at +1.35 eV."]}, "run_times": {"this_property": ["Our DFT code, r²SCAN single point with density of states (4 atoms, 910 k-points, 5,616-point k-mesh for the density of states): 64 s on 4 vCPUs (Intel Xeon)."]}}